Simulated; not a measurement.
{"formula": "AgCuPO4", "space_group": "P2_1/c", "property": "electric field gradients and quadrupole couplings", "method": {"name": "r²SCAN", "program": "dft", "known_error": "In our tests on 74 crystals, none a known magnet or with a U, 83 quadrupole couplings lay typically 10% from the measured ones, but small ones can be far off, and in four salts with nearly degenerate d orbitals Fe's Mössbauer splittings were mostly 1.6 to 3 times too large."}, "notes": ["The gradients are for atoms at rest. Vzz is the tensor's principal value of largest size. A coupling is the size of eQVzz/h, for the isotope's tabulated quadrupole moment Q (Stone, IAEA, INDC(NDS)-0833, 2021). A site's number counts its element's sites in the structure's order.", "The gradients are those of the magnetic state, whose order, uneven filling of the orbitals or slight distortion can give a site a gradient or an asymmetry that the structure's symmetry forbids. Where it makes a site's atoms differ, the largest is given. An NQR line leaves out the hyperfine field of that order, which would split it.", "The remaining notes are on the crystal's structure and ground state.", "r²SCAN binds monovalent Cu in oxides too weakly against divalent Cu and the metal, by about 0.1 eV for each Cu atom in our test against measurement. So it makes Cu₂O unstable against CuO and Cu, though the real one is stable.", "r²SCAN can choose the wrong magnetic order, or give one to a crystal that really has none."], "caution": "Some of these results are doubtful; see the notes after them.", "structure": {"cell": {"a": 7.865, "b": 5.594, "c": 7.535, "beta": 98.68}, "sites": [["Ag", "4e", 0.0688, 0.1195, 0.3071], ["Cu", "4e", 0.4076, 0.1203, 0.6384], ["P", "4e", 0.2754, 0.6172, 0.4912], ["O", "4e", 0.1053, 0.7473, 0.4892], ["O", "4e", 0.2723, 0.0143, 0.8123], ["O", "4e", 0.3109, 0.0592, 0.1519], ["O", "4e", 0.4274, 0.6965, 0.0192]], "relaxed_in": "r²SCAN", "starting_structure": "a measured one from the Crystallography Open Database"}, "values": {"sites": {"Ag": {"Vzz_1e21_V_per_m2": -7.24, "asymmetry": 0.8}, "Cu": {"Vzz_1e21_V_per_m2": -12.4, "asymmetry": 0.35, "Vzz_axis": "at 86° to its shortest bond (to O)", "isotope": "63Cu", "quadrupole_coupling_size_MHz": 66.0, "highest_NQR_line_MHz": 33.6}, "P": {"Vzz_1e21_V_per_m2": -2.18, "asymmetry": 0.89}, "O1": {"Vzz_1e21_V_per_m2": 8.54, "asymmetry": 0.31, "isotope": "17O", "quadrupole_coupling_size_MHz": 5.29, "highest_NQR_line_MHz": 1.56}, "O2": {"Vzz_1e21_V_per_m2": 10.2, "asymmetry": 0.54, "isotope": "17O", "quadrupole_coupling_size_MHz": 6.34, "highest_NQR_line_MHz": 1.81}, "O3": {"Vzz_1e21_V_per_m2": 8.67, "asymmetry": 0.56, "isotope": "17O", "quadrupole_coupling_size_MHz": 5.37, "highest_NQR_line_MHz": 1.53}, "O4": {"Vzz_1e21_V_per_m2": -9.61, "asymmetry": 0.79, "isotope": "17O", "quadrupole_coupling_size_MHz": 5.95, "highest_NQR_line_MHz": 1.63}}}, "ground_state": {"method": "r²SCAN", "program": "dft", "energy_above_hull_meV_per_atom": 3, "magnetic_order": "antiferromagnetic"}, "notes_on_the_results": {"notes": ["By Löwdin's projections, Cu's d orbitals hold 9.27 electrons, and dxy + dx²−y² − (dxz + dyz)/2 − dz² is −0.63, with z along the axis of Vzz. These counts move charge from anions to cations, so they compare only between sites with like neighbours, and to about 0.03 electron. A positive imbalance makes Vzz more positive, but uneven p orbitals, which aren't counted, often outweigh it.", "Where the asymmetry is near 1, Vzz's sign and axis say little.", "The remaining notes are on the crystal's structure and ground state.", "Without a U, the gap in r²SCAN of a compound with moments on an open d shell can be several times too narrow."]}, "run_times": {"this_property": ["r²SCAN single point with electric field gradients (28 atoms, 120 k-points, spin-polarised): 71 s on 16 vCPUs (AMD EPYC).", "r²SCAN single point (28 atoms, 120 k-points, spin-polarised): 69 s on 16 vCPUs (AMD EPYC).", "Together these used 37 vCPU-minutes."]}}